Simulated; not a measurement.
{"formula": "BaYAgS3", "space_group": "Cmcm", "property": "orbital make-up of the electronic states", "method": {"name": "r²SCAN, with Löwdin's projections of the states", "program": "our DFT code", "known_error": "In our tests on 61 crystals, our DFT code and VASP agreed within 0.05 eV on a centre and 1 point on a share nine times in ten, but another choice of orbitals often changes a share by 10 to 60% of itself, and typically moves a centre by 0.1 eV, or by 0.3 for an early metal's d and 0.7 for a metal's p."}, "notes": ["Our DFT code projects the states on free atoms' orbitals, made orthogonal by Löwdin's method, and our own script averages over energy, so counts and shares are approximate.", "A shell's centre is the mean energy of the middle 80% of its filled states, over all its element's atoms, and its marks are the means around their 10% and 90% points. Its count includes its share of the bonds, so a formally empty shell has one too.", "Energies are from the valence-band top, and states are counted down to −12 eV, or −17 for Ba 5p, Y 4d and S 3p. A shell may have gaps between its marks, so its centre is a mean and needn't be a level. Weight in a distant band can pull a mark far out, and the centre too.", "The shares of the highest filled and the lowest empty state are means over any states that are degenerate with them. Those within 0.3 eV can differ, since a flatter band nearby can outweigh that state.", "The rest of the states lies in shells that aren't named, such as most elements' outer s, or in no orbital, as between the atoms. Most metals' empty p shells aren't projected on, so their neighbours' counts and shares take in part of that weight.", "The empty d shell of Ba is projected on for the shares, and not for the counts.", "The d shells of Ba and Y are wide enough to take in part of the neighbours' states, so their weight in the filled states can be too high.", "These states are calculated without spin–orbit coupling, which would split Ba 5p.", "The remaining notes are on the crystal's structure and ground state.", "r²SCAN puts Cu's and Ag's filled d levels too high, so such a compound's gap is typically 0.6 to 1.1 eV too narrow, and can close."], "structure": {"cell": {"a": 4.131, "b": 13.728, "c": 10.35}, "sites": [["Ag", "4c", 0, 0.4682, 0.25], ["Ba", "4c", 0, 0.7462, 0.25], ["Y", "4a", 0, 0, 0], ["S", "4c", 0, 0.076, 0.25], ["S", "8f", 0, 0.3666, 0.05]], "relaxed_in": "r²SCAN", "starting_structure": "a calculated one from the Alexandria database"}, "values": {"filled_shells": {"Ag 4d": {"electrons_per_atom": 9.8, "centre_eV": -3.77, "lower_mark_eV": -4.6, "upper_mark_eV": -1.3}, "Ba 5p": {"electrons_per_atom": 6.0, "centre_eV": -12.56, "lower_mark_eV": -13.3, "upper_mark_eV": -11.6}, "Y 4d": {"electrons_per_atom": 1.8, "centre_eV": null, "lower_mark_eV": null, "upper_mark_eV": -1.1}, "S 3p": {"electrons_per_atom": 5.0, "centre_eV": -2.19, "lower_mark_eV": -4.3, "upper_mark_eV": -0.7}}, "shares_within_0.3_eV_of_the_valence_band_top_percent": {"S 3p": 77, "Ag 4d": 17, "Ba 5d": 2, "Y 4d": 2, "the rest": 2}, "shares_within_0.3_eV_of_the_conduction_band_bottom_percent": {"Y 4d": 47, "Ba 5d": 36, "S 3p": 6, "Ag 4d": 3, "the rest": 7}, "shares_of_the_highest_filled_state_percent": {"S 3p": 80, "Ag 4d": 17, "Ba 5d": 1, "the rest": 1}, "shares_of_the_lowest_empty_state_percent": {"Y 4d": 46, "Ba 5d": 37, "S 3p": 5, "Ag 4d": 4, "the rest": 8}}, "ground_state": {"method": "r²SCAN", "program": "our DFT code", "energy_above_hull_meV_per_atom": 0, "magnetic_order": "none"}, "notes_on_the_results": {"notes": ["Part of Y 4d lies far down, among the s bands, which pull its lower mark down to −11.5 eV, and can pull its centre too, which comes out at −3.39 eV, so neither is given as a value.", "The highest energy at which Ba 5p holds most of the states is −12.28 eV, with no empty range between that and the next filled states."]}, "run_times": {"this_property": ["Our DFT code, r²SCAN single point with density of states, 2 runs (12 atoms, 147 k-points, 1,176-point k-mesh for the density of states): 33 to 36 s each on 16 vCPUs (AMD EPYC).", "Of these, the runs added for the analysis of the shells (methods run: r²SCAN) used 8.8 vCPU-minutes.", "Of these, the runs added for the analysis of the band edges (methods run: r²SCAN) used 9.6 vCPU-minutes.", "A calculation may also rest on runs that weren't added for it."]}}